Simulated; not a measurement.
{"formula": "IrV3O9", "space_group": "C2/c", "property": "point defect", "of": {"defect": "C on O's site", "site": ["O", "8f", 0.1026, 0.3922, 0.9095]}, "method": {"name": "r²SCAN supercell at one k-point, searched from several starting structures in PBEsol, corrected for its size, and set against HSE06's band edges", "program": "VASP 6.6.1, with our DFT code for the band edges and the permittivity, our DFT code for the search for higher spins, and pydefect 0.10.1 for the correction", "known_error": "Twenty-four acceptors' levels were 0.26 eV from measured ones on average, and mostly too deep; formation energies were 0.5 eV off for Schottky and Frenkel pairs, nearly all in halides, and a like calculation of neutral oxygen vacancies was 0.8 eV off."}, "notes": ["O₂ is taken as no richer than at 1000 K and 1 bar, and all else is at 0 K."], "caution": "Some of these results are doubtful; see the notes after them.", "values": {"host_band_gap_eV": 1.67, "stable_charges": null, "transition_levels": [{"charges": "+2/+1", "above_valence_band_eV": null, "below_conduction_band_eV": null}, {"charges": "+1/0", "above_valence_band_eV": null, "below_conduction_band_eV": null}], "formation_energy_with_fermi_level_at_valence_band_top_eV": {"+2": null, "+1": null, "0": 5.52}, "formation_energy_with_fermi_level_in_mid_gap_eV": 5.52, "growth_for_these_energies": {"favours_the_defect": "most", "chemical_potentials_from_elements_at_0_K_eV": {"C": -1.29, "O": -1.4}, "in_equilibrium_with": ["solid V₂O₅ from our own calculations", "solid V₆O₁₃ from the Materials Project", "solid CO₂ from the Materials Project"]}, "unpaired_electrons": {"+2": null, "+1": 1, "0": null}}, "structure": {"cell": {"a": 14.072, "b": 6.981, "c": 10.053, "beta": 126}, "sites": [["Ir", "4c", 0.25, 0.25, 0], ["V", "4e", 0, 0.4746, 0.25], ["V", "8f", 0.1221, 0.1002, 0.1814], ["O", "4a", 0, 0, 0], ["O", "8f", 0.0732, 0.327, 0.1953], ["O", "8f", 0.1026, 0.3922, 0.9095], ["O", "8f", 0.1619, 0.0392, 0.8418], ["O", "8f", 0.2314, 0.1254, 0.1613]], "relaxed_in": "r²SCAN", "starting_structure": "a calculated one from the Alexandria database"}, "ground_state": {"method": "r²SCAN", "program": "our DFT code", "energy_above_hull_meV_per_atom": 4, "magnetic_order": "none"}, "notes_on_the_results": {"notes": ["Charges from +2 to −2 were calculated, in a supercell of 78 atoms whose images lie 10.1 Å apart. There, at one mean-value k-point, away from Γ, VASP relaxed 18 defect structures with PBEsol, and then, with r²SCAN, the best at each charge that the defect held. A relaxation stops, often at its first step in the second functional, once it is predicted to gain under 4 meV more in the first or 8 meV in the second, and that gain is counted. One that runs out of steps may have up to 50 meV left. The size correction (after Kumagai and Oba) uses a static permittivity of 10.7 to 13.1 by axis. Of three sites it is on the one that is lowest at a charge of −2, by 1.31 and 1.35 eV in PBEsol. Its other charges were started only there, and on another site its levels may differ. Of the five sites that O has, only three were calculated.", "Aligned by the mean electrostatic potential, HSE06's valence-band top lies 0.53 eV below r²SCAN's, and its conduction-band bottom 0.40 eV above r²SCAN's, whose gap is 0.73 eV with the supercell's settings. These values leave out spin–orbit coupling, which narrows the ground state's gap by 0.07 eV. Unless it is said below, a deep level stays put while those edges move, so its depth changes by that edge's shift.", "It isn't known whether the defect can turn negative.", "At a charge of 0, with two unpaired electrons and 57% of the atoms' spin on one V and one C, it has 1 Ir at 1.80 Å and 1 V at 1.86 Å, where O had 1 V at 1.67 Å and 1 Ir at 1.97 Å. At a charge of +1, with one unpaired electron and 47% of the atoms' spin on one V, it has 1 Ir at 1.75 Å and 1 V at 1.91 Å, where O had 1 V at 1.67 Å and 1 Ir at 1.97 Å. At a charge of +2, it has 1 Ir at 1.72 Å and 1 V at 1.96 Å, where O had 1 V at 1.67 Å and 1 Ir at 1.97 Å.", "These energies put the crystal 4 meV per atom above its competing phases of other formulas, which is within the functional's error, so it is taken as level with them, which narrows the chemical potentials' range or fixes them.", "Where a closed shell's last filled and first empty orbitals lay close in energy and were at least partly localised, our DFT code relaxed it in r²SCAN both without spin and as a triplet. For the charge of +2, where they lay 0.16 eV apart, the triplet puts a hole into the valence band, and so isn't counted as a state of the defect; its total energy is 0.01 eV higher than the closed shell's. With the true, wider gap the defect might hold such a triplet, so the spin at +2 is unsure in r²SCAN. No state with opposed spins and no net moment was sought.", "The following capture's numbers are only for information, and aren't settled, since the energy of one of its two charges isn't. At a charge of +1 the defect can capture an electron from the conduction-band bottom, which frees 0.84 eV. The energy that the atoms then give to phonons is uncertain, since before they move the captured carrier may lie partly in a band, so it isn't given, and nor is what follows from it. Any error in HSE06's gap passes into these energies.", "The spin isn't settled, since with no unpaired electrons the charge of 0 lies only about 0.03 eV higher than with two.", "This method gives each carrier all of its band edge's move from r²SCAN to HSE06, or none of it, though a carrier may really take a part. Carriers that several atoms near the defect share are given none, which may leave the calculated state too low at a charge of +2 and +1. Carriers in a wide orbital are given all of it, which raises the calculated state by 0.4 eV at a charge of −1, and may be too much. So the energy at a charge of +2, +1 or −1 turns on that, and isn't settled. That leaves the list of stable charges and the levels (+2/+1) and (+1/0) unsettled.", "These further numbers aren't settled. A state at a charge of −2 isn't counted, since a carrier is too loosely held for this method to be trusted on its energy. If it is counted, then by r²SCAN's own states, at +2, +1, 0, −1 and −2, (0/−2) lies 0.09 eV below the conduction-band bottom. A carrier in a wide orbital is counted from its band edge there, and moves with it from r²SCAN to HSE06. The energy of so spread an electron depends on the cell. At its one k-point, the perfect crystal's lowest empty level lies 0.01 eV above the conduction-band bottom.", "These numbers aren't settled, and are only for information. The charges that came out stable are +2, +1 and 0. With the Fermi level at the valence-band top, the formation energy came out at 4.59 eV at a charge of +2, 4.69 eV at +1 and 7.19 eV at −1. Counted from the valence-band top, the runs put the level (+2/+1) at 0.10 eV and the level (+1/0) at 0.82 eV.", "Each charge's spin was chosen at a k-point that splits degenerate levels, and in PBEsol unless another came close there or a triplet was run as above, so a higher one may be the true one. Only the nearest neighbours are listed, so longer bonds may be left out.", "The remaining notes are on the crystal's structure and ground state.", "In our tests on compounds of Rh, Ir, Pd, Pt or Au with oxygen or a halogen, so narrow a gap in r²SCAN was typically 45 to 65% narrower than HSE06's, which may itself be too wide."]}, "run_times": {"this_property": ["Our DFT code, r²SCAN single point (26 atoms, 30 k-points): 15 s on 4 vCPUs (Intel Xeon).", "Our DFT code, HSE06 single point with band energies (26 atoms, 45 k-points, bands at 3 k-points): 7.9 min on 16 vCPUs (Intel Xeon).", "Our DFT code, r²SCAN single point with band energies (26 atoms, 60 k-points, bands at 4 k-points): 13 s on 16 vCPUs (Intel Xeon).", "Our DFT code, r²SCAN DFPT Γ-point phonons, permittivity and Born charges with their ground state (26 atoms, 60 k-points, further k-points of its own for the field's response): 5.2 min on 16 vCPUs (Intel Xeon).", "pydefect, finite-size charge corrections, 21 runs: 2 to 5 s each on 4 vCPUs (AMD EPYC), summing to 55 s.", "Our DFT code, r²SCAN relaxation of a supercell's atoms, to compare its spins, 2 runs (78 atoms, 1 k-point, 4 steps): 2.6 min and 6.4 min (spin-polarised) on 4 vCPUs (Intel Xeon).", "Its runs, timed or not, include those on the perfect crystal, and any on an element, but not those behind its hull of competing phases."]}}